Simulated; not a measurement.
{"formula": "CaV4O8", "space_group": "C2/m", "property": "band gap", "method": {"name": "HSE06, without phonons or spin–orbit coupling", "program": "dft", "known_error": "In our tests on seven magnetic oxides of Ti or V, HSE06's gap was 0.9 to 2.2 eV wider than the measured one."}, "notes": ["The least direct gap is taken within one spin.", "HSE06 can hold up moments and open a false gap in a compound that is really a metal, as many with one d electron or a mixed valence are.", "Coordinates of k are in the reciprocal axes of the conventional cell.", "The remaining notes are on the crystal's structure and ground state.", "r²SCAN+U can choose the wrong magnetic order, or give one to a crystal that really has none.", "With a U, an order of the d orbitals can distort a crystal far more than it really does."], "caution": "Some of these results are doubtful; see the notes after them.", "values": {"band_gap_eV": 0.62, "gap_type": "indirect", "valence_top_at": "zone-boundary point k = (1, 0, 0)", "conduction_bottom_at": "Γ", "least_direct_gap_eV": 0.74, "least_direct_gap_at": "zone-boundary point k = (0.5, 0.5, −0.5)", "sizes_of_the_largest_moments_within_atomic_spheres_μB": {"V": 1.5}}, "structure": {"cell": {"a": 9.873, "b": 6.005, "c": 6.462, "beta": 120.44}, "sites": [["Ca", "2a", 0, 0, 0], ["V", "2c", 0, 0, 0.5], ["V", "2d", 0, 0.5, 0.5], ["V", "4f", 0.25, 0.25, 0.5], ["O", "4i", 0.2202, 0, 0.6765], ["O", "4i", 0.2678, 0, 0.3154], ["O", "8j", 0.0249, 0.2443, 0.3122]], "relaxed_in": "r²SCAN+U (U = 1 eV on V)", "starting_structure": "a calculated one from the Materials Project"}, "ground_state": {"method": "r²SCAN+U", "program": "dft", "energy_above_hull_meV_per_atom": 112, "band_gap_eV": 0.0, "magnetic_order": "ferromagnetic", "kind_of_order_is_decided_in_this_method": false}, "notes_on_the_results": {"notes": ["Those differ slightly, which adds to the error of any difference between the runs, and can by itself fail a check.", "Both edges belong to the majority spin.", "HSE06's state is the lower of two that were found with the d or f orbitals filled differently, by 3 meV per atom.", "The structure was relaxed as a metal's, since r²SCAN+U leaves it no gap.", "The remaining notes are on the crystal's structure and ground state.", "The crystal's relaxation began in space group R-3m with 13 atoms in the primitive cell, and didn't keep that symmetry.", "Another structure of this formula, one from the Materials Project in space group Cm, lies 16 meV per atom below the crystal.", "The magnetic order is undecided, since the lowest states are too close to rank with confidence.", "The crystal comes out as a metal with its U, which suits insulators: a U favours moments, and an order of charges or orbitals that would open a gap can be missed."]}, "run_times": {"this_property": ["HSE06 single point with band energies, 3 runs (13 atoms, 100 k-points, spin-polarised): from 75 s (bands at 10 k-points) to 2.5 min (bands at 7 k-points) on 16 vCPUs (AMD EPYC), summing to 5.5 min.", "PBEsol+U single point, 7 runs (13 atoms, 16 k-points, spin-polarised): 7 s to 1.7 min each on 4 vCPUs (AMD EPYC), summing to 3.9 min.", "PBEsol+U search for the lowest filling of the orbitals (13 atoms, 16 k-points, spin-polarised, light settings): 2.7 min on 4 vCPUs (AMD EPYC).", "PBEsol+U single point (13 atoms, 16 k-points, spin-polarised): 10 s on 4 vCPUs (AMD EPYC).", "Together these used 1.9 vCPU-hours."]}}